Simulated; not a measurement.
{"formula": "Pt8GeSi2", "space_group": "C2/m", "property": "relaxed structure and formation energy", "method": {"name": "r²SCAN", "program": "our DFT code", "known_error": "On alloys and other crystals with few anions or none in our tests, it missed measured formation enthalpies by 0.05 eV per atom and volumes by 1.5% on average. Its competing phases and elements may have used any of our builds. Put on one zero, their energies agreed within 0.13 meV per atom in nine of ten, but about one magnetic run in fifty ended in another state."}, "notes": ["A learned potential took the relaxation's first steps, and DFT finished it. No distortion of lower symmetry was looked for, except any that an order of spins or orbitals brings, so the crystal may be unstable against one.", "The values with spin–orbit coupling rest on a further run, with no atom moved. All the others leave it out. In our tests on six compounds, our DFT code and VASP differed by 0.01 eV per atom on average in the coupling's effect on the formation energy.", "The hull is built from a list of measured and predicted phases of these elements, in the same method. Most of those were relaxed by a learned potential and then loosely by DFT, which in a few left the potential's cell as it was.", "In our tests the cohesive energies of 22 transition metals missed by 0.4 eV per atom on average, and a compound carries its elements' errors in proportion.", "The states at the Fermi level are averaged over about 0.1 eV.", "A label such as Pt1 counts that element's sites, in the structure's order.", "The formation energy is relative to fcc Pt, diamond Ge and diamond Si.", "Our list of phases has no other structure of this formula, so none was compared."], "values": {"formation_energy_eV_per_atom": -0.52, "energy_above_hull_meV_per_atom": 35, "cohesive_energy_eV_per_atom": 5.85, "band_gap_eV": 0.0, "states_at_fermi_level_per_eV_per_atom": 0.37, "unenhanced_sommerfeld_coefficient_mJ_per_K2_per_mol_of_atoms": 0.86, "density_g_per_cm3": 15.75, "volume_Å3_per_atom": 16.2, "magnetic_order": "none", "formation_energy_with_spin_orbit_eV_per_atom": -0.479, "band_gap_with_spin_orbit_eV": 0.0, "states_at_fermi_level_with_spin_orbit_per_eV_per_atom": 0.37, "dimensions_of_bonding": 3, "is_polar": false, "nearest_neighbours_Å": {"Pt–Si": 2.41, "Pt–Ge": 2.47}, "neighbours": {"Pt1": "1 Si at 2.41 Å, 1 Ge at 2.48 Å and 6 Pt at 2.65 to 2.96 Å", "Pt2": "3 Si (1 at 2.46 and 2 at 2.47 Å), 1 Ge at 2.47 Å and 6 Pt at 2.77 to 2.96 Å", "Pt3": "3 Si (1 at 2.41 and 2 at 2.44 Å) and 6 Pt at 2.71 to 2.89 Å", "Pt4": "1 Si at 2.45 Å, 2 Ge at 2.51 Å and 6 Pt at 2.71 to 2.98 Å", "Ge": "8 Pt (2 at 2.47, 2 at 2.48 and 4 at 2.51 Å) [cube]", "Si": "8 Pt at 2.41 to 2.47 Å [cube]"}, "shortest_distances_of_other_pairs_Å": {"Si–Si": 3.89, "Ge–Si": 3.91}, "lowest_mixture_of_other_formulas": [{"formula": "Pt5Si2", "space_group": "I4/m", "share_of_atoms": 0.636, "formation_energy_eV_per_atom": -0.69, "structure_is_from": "our own calculations"}, {"formula": "Pt2Ge", "space_group": "I4/mmm", "share_of_atoms": 0.273, "formation_energy_eV_per_atom": -0.428, "structure_is_by_analogy": true}, {"formula": "Pt", "share_of_atoms": 0.091}], "energy_above_that_mixture_meV_per_atom": 35}, "structure": {"cell": {"a": 13.036, "b": 4.027, "c": 6.875, "beta": 99.1}, "sites": [["Pt", "4i", 0.0593, 0, 0.675], ["Pt", "4i", 0.1917, 0, 0.0671], ["Pt", "4i", 0.3173, 0, 0.4381], ["Pt", "4i", 0.4363, 0, 0.7997], ["Ge", "2a", 0, 0, 0], ["Si", "4i", 0.2461, 0, 0.741]], "relaxed_in": "r²SCAN", "before_relaxation": {"source": "a calculated one from the Alexandria database", "space_group": "C2/m", "cell": {"a": 13.112, "b": 4.079, "c": 6.914, "beta": 98.68}, "sites": [["Pt", "4i", 0.0597, 0, 0.674], ["Pt", "4i", 0.192, 0, 0.0679], ["Pt", "4i", 0.3174, 0, 0.4374], ["Pt", "4i", 0.4369, 0, 0.7985], ["Ge", "2a", 0, 0, 0], ["Si", "4i", 0.2467, 0, 0.7411]]}}, "notes_on_the_results": {"notes": ["The relaxed crystal is itself among the listed phases, one from Alexandria.", "No lower state came from starting with parallel spins."]}, "run_times": {"relaxation_and_ground_state": ["The learned potential PET-MAD, first guess at the structure, which DFT may not use (11 atoms): 18 s on 4 vCPUs (AMD EPYC).", "Our DFT code, r²SCAN single point, 2 runs (11 atoms): 12 s (60 k-points, spin-polarised) and 13 s (200 k-points, light settings) on 4 vCPUs (AMD EPYC).", "Our DFT code, r²SCAN single point, 3 runs (11 atoms): from 6 s (200 k-points, spin-polarised, light settings) to 13 s (576 k-points) on 16 vCPUs (AMD EPYC), summing to 29 s.", "Our DFT code, r²SCAN relaxation, 2 runs (11 atoms): 12 s (240 k-points, 5 steps) and 18 s (576 k-points, 4 steps) on 16 vCPUs (AMD EPYC).", "Our DFT code, r²SCAN single point with band energies (11 atoms, 270 k-points, bands at 366 k-points): 24 s on 16 vCPUs (AMD EPYC).", "Our DFT code, r²SCAN single point with density of states (11 atoms, 135 k-points, 1,080-point k-mesh for the density of states): 16 s on 16 vCPUs (AMD EPYC).", "Our DFT code, r²SCAN+SOC single point with density of states (11 atoms, 135 k-points, 1,080-point k-mesh for the density of states): 55 s on 16 vCPUs (AMD EPYC).", "Together these used 44 vCPU-minutes."]}}